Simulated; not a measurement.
{"formula": "K2LiVCl6", "space_group": "Fm-3m", "property": "band gap", "method": {"name": "HSE06, without phonons or spin–orbit coupling", "program": "dft", "known_error": "In our tests on 44 magnetic insulators of 3d metals, HSE06 missed the measured gap, mostly an edge of absorption, by 0.7 eV on average, and was usually too wide."}, "notes": ["Whether the gap is direct is judged in the zone of the magnetic cell, which is twice as large as the crystal's primitive cell and folds its bands.", "Excitations within a partly filled d shell can absorb light far below this gap.", "The remaining notes are on the crystal's structure and ground state.", "r²SCAN+U can choose the wrong magnetic order, or give one to a crystal that really has none."], "caution": "The crystal's structure or ground state is in some doubt; see the notes after the results.", "values": {"band_gap_eV": 2.91, "gap_type": "indirect", "least_direct_gap_eV": 2.99, "sizes_of_the_largest_moments_within_atomic_spheres_μB": {"V": 1.75}}, "structure": {"cell": {"a": 9.841}, "sites": [["K", "8c", 0.25, 0.25, 0.25], ["Li", "4a", 0, 0, 0], ["V", "4b", 0.5, 0.5, 0.5], ["Cl", "24e", 0.2573, 0, 0]], "relaxed_in": "r²SCAN+U (U = 1 eV on V)", "starting_structure": "a calculated one from the Alexandria database"}, "ground_state": {"method": "r²SCAN+U", "program": "dft", "energy_above_hull_meV_per_atom": 11, "band_gap_eV": 1.53, "magnetic_order": "antiferromagnetic", "kind_of_order_is_decided_in_this_method": false}, "notes_on_the_results": {"notes": ["The remaining notes are on the crystal's structure and ground state.", "The crystal lies 11 meV per atom above another structure of this formula, one built by analogy with a form of Rb₂LiVCl₆, in space group C2/m.", "The magnetic order is undecided, since the lowest states are too close to rank with confidence.", "The gap depends on the order: in r²SCAN+U and on the same k-points, another state, with a net moment of 2.0 μB per formula unit, has a gap that is 0.18 eV narrower."]}, "run_times": {"this_property": ["HSE06 single point with band energies (20 atoms, 18 k-points, bands at 4 k-points, spin-polarised): 31 s on 16 vCPUs (AMD EPYC)."]}}